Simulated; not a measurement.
{"property": "adsorption energy", "adsorbate": "AlMe2(OiPr)", "adsorbate_name": "isopropoxodimethylaluminium", "adsorbate_formula": "C5H13AlO", "surface": "a free monolayer of h-BN", "series": ["Adsorption of compounds of Al on a free monolayer of h-BN, changing the ligands", "Adsorption of AlMe2(OiPr) on layered materials, changing the material"], "definition": "The energy of the slab with one adsorbate, less those of the relaxed clean slab and the free adsorbate, so that a negative one means binding. It has no zero-point, thermal or spin–orbit term.", "method": "Plane-wave PAW DFT, with a dipole correction and Gaussian smearing of 0.01 eV, extrapolated to none. r²SCAN+rVV10 relaxed the slabs at a cutoff of 570 eV with the Γ point. rev-vdW-DF2, RPBE-D3, HSE06-D3 and ωB97M-V are self-consistent single points on those structures, at 510 eV (570 for ωB97M-V). D3 is the dftd3 library's, with zero damping for RPBE and Becke–Johnson damping for HSE06. The free adsorbate is in a box, at Γ, relaxed from a conformer that the learned potential OrbMol chose. The DFT code's cutoffs are the middle of a smooth edge, and its single points have its search for lower electronic states. The slab's runs have no spin, and that with the adsorbate was tested for a magnetic state.", "slab": "The sheet has the bulk crystal's lattice, and one atom is held so that it can't drift. Its cell has 25 B and 25 N, and one adsorbate on one side, which is 0.74 per nm².", "search": "The learned potential PET-MAD with D3 and another learned potential proposed poses from 240 starts and 48 further moves. DFT took a few steps in 10 trials, and went on to relax 4. The search was for the whole molecule, and didn't look for its reactions, whose products may lie much lower. Starts were put in contact, so a barrier may lie between the gas and a structure here.", "known_errors": "Against 9 measured energies of hydrocarbons, N₂ and CO on graphite or graphene, r²SCAN+rVV10 passed our check. It missed them by 0.01 eV on average (3% of their mean), and changes between like cases by 0.02 eV (7%). The other methods' errors in the energies were 6% in rev-vdW-DF2 and 6% in RPBE-D3. None of those adsorbates had Al, so this case counts as unchecked. In 76 adsorptions of molecules on silicon and, less often, its oxide and nitride, mostly weak ones, the mean differences from our values corrected to CCSD(T) were 8% (0.05 eV) for r²SCAN+rVV10, 10% for rev-vdW-DF2, 12% for ωB97M-V, 15% for RPBE-D3 and 17% for HSE06-D3. In 70 random cases, two searches that were at least as thorough as this one differed by over 0.05 eV in five (by up to 1.2 eV, or about 50%), and in a sixth only one of them found a minimum with the molecule whole. So a lower structure is missed in a few per cent or more. In 25 cases, 1.3 to 2 times the area moved the energy by 0.02 eV on average (1%), and 0.19 at most. In 27 cases on nine crystalline faces, a slab half as thick again moved it by 0.01 eV on average (1%) and 0.08 at most, but on rutile TiO₂(110) the thickness moved it by up to 0.3 eV (12%).", "notes": ["The energies count from a single molecule, but its vapour can be largely dimers or larger clusters, from which it would bind less strongly."], "adsorption_energy_eV": {"r²SCAN+rVV10": -0.67, "rev-vdW-DF2": -0.57, "RPBE-D3": -0.47, "HSE06-D3": -0.69, "ωB97M-V": -0.75}, "agreement": "The 5 functionals agree on the sign. They span 0.28 eV, or 42% of r²SCAN+rVV10's value.", "log10_of_the_desorption_rate_per_s": {"about": "Only an estimate, which takes the binding energy for the barrier. Its prefactor of 1e16 per second is assumed, and could be off by two or three powers of ten. Each 0.1 eV of error in the energy is about another, and r²SCAN+rVV10 mostly binds too strongly, so the true rate is probably higher, and may lie outside the range. A reaction may come first.", "150 °C": {"r²SCAN+rVV10": 8, "range_over_the_functionals": [7, 10]}, "300 °C": {"r²SCAN+rVV10": 10, "range_over_the_functionals": [9, 12]}}, "in_r²SCAN+rVV10": {"geometry": {"about": "A bond here is a distance within 0.4 Å of the sum of two covalent radii, or 0.3 Å with H.", "binding": "Its O is bonded to 1 B of the surface; its Al is bonded to 1 N of the surface.", "bonds_to_the_surface": {"adsorbate O (which had bonds to 1 C and 1 Al) to surface B (which had bonds to 3 N)": {"ang": [1.64], "bond_index_ICOBI": [0.58]}, "adsorbate Al (which had bonds to 2 C and 1 O) to surface N (which had bonds to 3 B)": {"ang": [2.09], "bond_index_ICOBI": [0.31]}}, "height_of_its_lowest_O_over_the_outermost_B_and_N_ang": 2.29, "its_most_changed_bonds_free_and_adsorbed_ang": {"Al–O": [[1.698, 1.799]], "C–O": [[1.416, 1.437]], "Al–C": [[1.94, 1.956], [1.949, 1.955]]}, "largest_move_in_the_slab_but_for_H_ang": {"B": 0.6}, "shortest_distance_to_its_periodic_images_ang": 5.85}, "parts_of_the_energy_eV": {"straining_the_slab": 1.33, "straining_the_adsorbate": 0.59, "between_its_periodic_images_without_the_slab": 0.0, "joining_the_two_in_those_shapes": -2.59}, "rVV10's_term_within_the_whole_eV": -0.45, "bader_charges_e": {"net_on_the_adsorbate's_atoms": 0.04, "at_its_closest_bonds_before_and_after": {"adsorbate O (which had bonds to 1 C and 1 Al)": [-1.43, -1.44], "surface B (which had bonds to 3 N)": [2.31, 2.33], "adsorbate Al (which had bonds to 2 C and 1 O)": [2.4, 2.43], "surface N (which had bonds to 3 B)": [-2.31, -2.35]}}, "dipole_of_the_free_adsorbate_debye": 0.88, "shift_of_the_vacuum_level_on_adsorption_eV": -0.28, "other_relaxed_structures": [{"binding": "Its Al is near enough to the surface's N for a long or partial bond.", "closest_bonds": ["adsorbate Al (which had bonds to 2 C and 1 O) to surface N (which had bonds to 3 B), 2.46 Å"], "energy_from_the_same_zero_eV": -0.66}], "structure": {"about": "In Å, from the slab's nearest atom, with z along the outward normal.", "cell_ang": [[12.503, 0.0, 0.0], [-6.251, 10.828, 0.0], [0.0, 0.0, 24.0]], "adsorbate": ["Al 0.01 1.79 1.92", "C 1.69 2.50 2.61", "H 1.83 3.56 2.37", "H 2.58 1.97 2.26", "H 1.70 2.44 3.71", "C -1.66 2.54 2.61", "H -1.79 3.59 2.34", "H -1.66 2.50 3.70", "H -2.56 2.01 2.27", "C -0.91 -0.95 3.64", "C 0.04 -1.15 2.48", "C 1.46 -1.42 2.93", "O 0.00 0.01 1.64", "H -0.95 -1.84 4.26", "H -1.92 -0.74 3.27", "H -0.59 -0.11 4.26", "H -0.32 -1.99 1.86", "H 2.13 -1.55 2.07", "H 1.83 -0.59 3.53", "H 1.51 -2.33 3.53"], "nearest_atoms_of_the_slab": ["B 0.00 0.00 0.00", "N 0.00 1.56 -0.16", "N -1.26 -0.68 -0.43", "N 1.26 -0.67 -0.45", "B -1.25 -2.10 -0.60", "N 0.00 -2.83 -0.62", "B 1.26 2.24 -0.50", "B -1.26 2.24 -0.50", "B 1.25 -2.10 -0.60", "N 2.49 1.50 -0.58", "N -2.50 1.50 -0.57", "N -1.25 3.67 -0.68", "N 2.50 -2.83 -0.71", "B 2.49 0.05 -0.57", "N 1.25 3.67 -0.68", "B 3.75 2.22 -0.67", "B -3.75 2.22 -0.67", "B -2.50 4.39 -0.72", "B 3.75 -2.11 -0.72", "B 2.50 4.39 -0.72", "N 3.75 -0.66 -0.69", "B -2.49 0.04 -0.56", "B 0.00 -4.27 -0.70", "N -2.50 -2.83 -0.71", "N 3.75 3.66 -0.71", "N -3.75 3.66 -0.71", "B 0.00 4.39 -0.71", "N 5.00 1.50 -0.70"]}}, "orbital_levels_from_the_vacuum_eV": {"about": "A thin slab's edges differ from a thick crystal's, and may be those of either face. An empty level within 1.2 eV of the vacuum is left out.", "r²SCAN+rVV10": {"clean_slab_over_the_whole_zone": {"highest_filled": -6.03}, "free_adsorbate": {"highest_filled": -6.43}, "clean_slab_on_the_mesh": {"highest_filled": -6.44}, "with_the_adsorbate_on_the_mesh": {"highest_filled": -5.88, "shares_of_those_on_the_adsorbate": [0.18]}}, "HSE06": {"clean_slab_over_the_whole_zone": {"highest_filled": -6.57}, "free_adsorbate": {"highest_filled": -7.13}, "clean_slab_on_the_mesh": {"highest_filled": -7.0}, "with_the_adsorbate_on_the_mesh": {"highest_filled": -6.48, "shares_of_those_on_the_adsorbate": [0.15]}}}, "runs_below": "They are those on the slab with its adsorbate, and any that ran out of memory. The references' had like inputs, and are left out with their warnings. The first steps were stopped after six on purpose, which the DFT code can call a failure.", "run_times": ["run in the DFT code that needed more memory: 39 s on 8 vCPUs (AMD EPYC).", "relaxations with a learned potential, and not DFT (70 atoms): 32 s on one shared H100.", "search for poses with the learned potential PET-MAD-S 1.6.0 and D3 (70 atoms): 1,484 s on 16 vCPUs (AMD EPYC).", "r²SCAN+rVV10 first steps from several poses in the DFT code, 3 runs (70 atoms): 69 to 236 s each on 8 vCPUs (AMD EPYC).", "r²SCAN+rVV10 relaxation, 4 runs (70 atoms): 44 to 224 s each on 8 vCPUs (AMD EPYC, Intel Xeon).", "r²SCAN+rVV10 single point, 2 runs (70 atoms): 55 to 102 s each on 8 vCPUs (AMD EPYC).", "rev-vdW-DF2 and RPBE single points (70 atoms): 34 s on 8 vCPUs (AMD EPYC).", "HSE06 single point (70 atoms): 108 s on 8 vCPUs (AMD EPYC).", "ωB97M-V single point (70 atoms): 336 s on 8 vCPUs (AMD EPYC)."]}